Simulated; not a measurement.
{"formula": "GdYBr6", "space_group": "C2", "property": "magnetic ordering temperature, exchange couplings and magnons", "method": {"name": "r²SCAN+rVV10 fit to collinear orders' energies, with a classical Monte Carlo", "program": "The DFT code and UppASD 6.0.2", "known_error": "Our tests had too few crystals with such spins to give its error."}, "notes": ["These values belong to the calculated collinear order, which may well not be the real one, and another order would have others.", "The couplings are from the energies of collinear orders, with the relaxed crystal held. 16 runs were made, in cells of up to 32 atoms. The k-meshes have 12 to 24 points.", "The remaining notes are on the crystal's structure and ground state.", "The gap of a halide in r²SCAN+rVV10 is typically 25 to 35% too narrow, by our tests.", "r²SCAN+rVV10 can choose the wrong magnetic order, or give one to a crystal that really has none."], "caution": "The crystal's structure or ground state is in some doubt; see the notes after the results.", "structure": {"cell": {"a": 7.129, "b": 12.315, "c": 6.783, "beta": 110.45}, "sites": [["Gd", "2a", 0, 0, 0], ["Y", "2a", 0, 0.6672, 0], ["Br", "4c", 0.2413, 0.6605, 0.7522], ["Br", "4c", 0.2306, 0.832, 0.2548], ["Br", "4c", 0.2457, 0.0086, 0.7515]], "relaxed_in": "r²SCAN+rVV10", "starting_structure": "a calculated one from the Open Quantum Materials Database"}, "values": {"curie_temperature_K": null}, "ground_state": {"method": "r²SCAN+rVV10", "program": "dft", "energy_above_hull_meV_per_atom": 14, "magnetic_order": "ferromagnetic", "kind_of_order_is_decided_in_this_method": false}, "notes_on_the_results": {"notes": ["They are fitted to E = −Σ J e·e over pairs of unit vectors, so a positive J favours parallel spins. There are 5 couplings, out to 8.9 Å, which take in those of longer bonds. The fit misses the energies by 0.00 meV per spin, where those energies span 0.04 meV per spin. The spins are Gd 7.0 μB, by the orders' net moments.", "No coupling reaches 0.01 meV, so its spins are as good as free, and there are no values.", "The remaining notes are on the crystal's structure and ground state.", "The magnetic order is undecided, since the lowest states are too close to rank with confidence.", "The gap depends on the order: in r²SCAN+rVV10 and on the same k-points, another state, with opposed spins and no net moment, has a gap that is 0.05 eV wider."]}, "run_times": {"this_property": ["r²SCAN+rVV10 single point, 14 runs (spin-polarised): from 10 s (16 atoms, 24 k-points) to 37 s (32 atoms, 12 k-points) on 16 vCPUs, summing to 4.7 min.", "r²SCAN+rVV10 single point, 2 runs (16 atoms, 18 k-points, spin-polarised): 35 to 46 s each on 4 vCPUs (Intel Xeon).", "Together these used 81 vCPU-minutes."]}}